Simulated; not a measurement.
{"series": "Knocking Zn, kicked with one shared ligand, off bare amorphous InGaZnO₄, along the normal, after a modification (9 in the cell, or 7.7 per nm²)", "what_changes": "the modifier, and with it the site", "about": "These values are gathered from the members' own records, and the series may have further members that aren't given here. A pair of members is compared in the methods that have both. The methods disagree on it if two put it in opposite orders, each by more than any stated margin, and it's otherwise too close to tell if one is within that margin. Signs are counted likewise. A percentage is null where the mean size is within the margin. Agreement between methods doesn't show that they're right.", "quantities": [{"quantity": "the least kick that takes it off, in eV", "methods_and_checks": ["Molecular dynamics in r²SCAN in VASP, on few k-points, with each threshold found to within 3%. Where surfaces are compared, each has one site, chosen for its few bonds to the host, and beside a foreign atom if any is. It needn't be the easiest site. A group's atoms all get the same velocity, and the threshold for a recoil of just one of them could be quite different. A sample was searched again in other functionals. Three thresholds in r²SCAN were checked against electron-beam damage. A threshold's largest part is the energy to free an atom, which was checked by 24 elements' cohesive energies, without zero-point or spin–orbit terms. In r²SCAN those are a mean of 0.36 eV (6%) off, and the differences between elements 0.51 eV (25%), of which 94% have the right sign. The three thresholds meet the marks that were set beforehand, and those differences miss theirs, of 20%. Neither check has a surface of this sort, so it's unchecked."], "members": [{"member": "O replaced by 2 F: ZnF from atom 74, with 5 bonds to F, Ga and O", "note": "ZnF₂ leaves. Its own record lists doubts.", "r²SCAN": 6.9}, {"member": "added HCl: ZnCl from atom 83, with 4 bonds to Cl, O and Zn", "note": "ZnCl₂ leaves. Its own record lists doubts.", "r²SCAN": 5.07}]}, {"quantity": "the frozen removal energy, in eV", "methods_and_checks": ["In VASP, on few k-points. The energy to take the kicked atoms far away with every atom frozen, theirs and the slab's, as single points on the r²SCAN structure. The slab and the free atoms are each neutral, and each the lowest that a few starting spins led to. The other methods start from r²SCAN's electronic states, and only rVV10 has long-range dispersion. Nothing relaxes, so it's more than a desorption energy. It can't be measured."], "members": [{"member": "O replaced by 2 F: ZnF from atom 74, with 5 bonds to F, Ga and O", "note": "Its own record lists doubts.", "r²SCAN": 8.88, "r²SCAN+rVV10": 9.17, "PBEsol": 8.35, "RPBE": 6.58, "HSE06": 8.65}, {"member": "added HCl: ZnCl from atom 83, with 4 bonds to Cl, O and Zn", "note": "Its own record lists doubts.", "r²SCAN": 7.15, "r²SCAN+rVV10": 7.4, "PBEsol": 6.93, "RPBE": 5.51, "HSE06": 7.17}], "agreement": {"margin": 0.1, "all methods": {"on_each_member's_sign": {"agree": 2, "disagree": 0}, "on_each_pair's_order": {"agree": 1, "disagree": 0}}, "r²SCAN+rVV10 against r²SCAN": {"on_each_member's_sign": {"agree": 2, "disagree": 0}, "on_each_pair's_order": {"agree": 1, "disagree": 0}, "mean_difference": 0.27, "mean_absolute_difference_as_percent_of_the_mean_size": 3.4, "mean_absolute_difference_in_changes_between_members_as_percent_of_their_mean_size": 2.3}, "PBEsol against r²SCAN": {"on_each_member's_sign": {"agree": 2, "disagree": 0}, "on_each_pair's_order": {"agree": 1, "disagree": 0}, "mean_difference": -0.375, "mean_absolute_difference_as_percent_of_the_mean_size": 4.7, "mean_absolute_difference_in_changes_between_members_as_percent_of_their_mean_size": 17.9}, "RPBE against r²SCAN": {"on_each_member's_sign": {"agree": 2, "disagree": 0}, "on_each_pair's_order": {"agree": 1, "disagree": 0}, "mean_difference": -1.97, "mean_absolute_difference_as_percent_of_the_mean_size": 24.6, "mean_absolute_difference_in_changes_between_members_as_percent_of_their_mean_size": 38.2}, "HSE06 against r²SCAN": {"on_each_member's_sign": {"agree": 2, "disagree": 0}, "on_each_pair's_order": {"agree": 1, "disagree": 0}, "mean_difference": -0.105, "mean_absolute_difference_as_percent_of_the_mean_size": 1.6, "mean_absolute_difference_in_changes_between_members_as_percent_of_their_mean_size": 14.5}}}]}